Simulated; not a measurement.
{"formula": "BaMgSi", "space_group": "Pnma", "property": "electronic permittivity and Born charges", "method": {"name": "HSE06 perturbation theory, with the ions held, on the structure from r²SCAN", "program": "dft", "known_error": "In our tests of HSE06 on 19 crystals without moments, the electronic permittivity was typically 2% from the measured one, and at worst 35% too low."}, "notes": ["The structure's stability wasn't tested in HSE06."], "caution": "Some of these results are doubtful; see the notes after them.", "values": {"electronic_permittivity": null, "refractive_index": null, "principal_refractive_indices": null, "birefringence": null, "reflectance_below_the_gap": null, "electronic_polarisability_Å3_per_formula_unit": null, "electronic_permittivity_tensor": null, "born_charges_e": null}, "structure": {"cell": {"a": 8.227, "b": 4.787, "c": 8.505}, "sites": [["Ba", "4c", 0.0125, 0.25, 0.18], ["Mg", "4c", 0.1411, 0.25, 0.5672], ["Si", "4c", 0.2989, 0.25, 0.8928]], "relaxed_in": "r²SCAN", "starting_structure": "a calculated one from the Open Quantum Materials Database"}, "ground_state": {"method": "r²SCAN", "program": "dft", "energy_above_hull_meV_per_atom": 53, "magnetic_order": "none"}, "notes_on_the_results": {"notes": ["The numbers that follow are only as calculated, and are too unsure to count as results. The response to a field didn't converge with the k-points of our usual mesh, and no finer one was run. The DFT code puts the error of ε∞ at 0.94.", "Electronic permittivity ε∞, with the ions held: 16.72 along a, 19.96 along b and 19.27 along c, with a mean of 18.65. Well below the gap and above the vibrations, the mean gives a refractive index of 4.319, and the birefringence is 0.378.", "Born charges in e, as means over directions: Ba +2.57, Mg +1.53 (principal values +1.03, +1.64 and +1.91), Si −4.09.", "Where the gap without exact exchange is narrow or closed, as it is here, HSE06's electronic permittivity can be far off.", "The remaining notes are on the crystal's structure and ground state.", "The crystal lies 53 meV per atom above another structure of this formula, a measured one (COD 9008329) in space group P4/nmm.", "In r²SCAN, a gap as narrow as this crystal's is often half the real one, or less."]}, "run_times": {"this_property": ["HSE06 single point (12 atoms, 24 k-points): 25 s on 16 vCPUs (AMD EPYC).", "HSE06 DFPT permittivity and Born charges with their ground state (12 atoms, 24 k-points, 768-point non-uniform k-mesh for the field's response in a reduced basis, 12-point k-mesh for the exact exchange in that response): 46 min on 32 vCPUs (Intel Xeon).", "Together these used 25 vCPU-hours."]}}